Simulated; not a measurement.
{"formula": "WN", "space_group": "Pm-3m", "property": "electron–phonon coupling and superconductivity", "method": {"name": "Harmonic phonons and their coupling to the electrons by linear response in r²SCAN, without spin–orbit coupling, and then the isotropic Eliashberg equations, with an assumed μ* of 0.13, the conventional value (arXiv:cond-mat/9604124), which we take at the phonons' root mean square energy", "program": "dft", "known_error": "In our tests on 39 superconductors it gave 0.3 to 5.5 times the measured transition temperature, and typically 1.3 times, on 20 its λ was typically 1.5 times the value inferred from experiment, and a few metals that hardly superconduct, or don't, got transitions of up to 12 K."}, "notes": ["The mesh of phonons stands for a supercell 12 Å wide. The electrons' smearing of 0.4 eV, with which the phonons were calculated, can hide a weak charge-density wave. For the sums over the Fermi surface, the phonons and their coupling were interpolated onto a much denser mesh.", "Spin–orbit coupling is left out, which may matter with W.", "Our own script gets the gap at 0 K, which is Δ and not 2Δ, from the isotropic transition by Mitrović's fit, the coherence length from that gap, and the penetration depth from λ and the plasma energy, as means over directions for a crystal without defects."], "caution": "Some of these results are doubtful; see the notes after them.", "structure": {"cell": {"a": 4.101}, "sites": [["W", "3c", 0, 0.5, 0.5], ["N", "3d", 0.5, 0, 0]], "relaxed_in": "r²SCAN", "starting_structure": "a calculated one from the Open Quantum Materials Database"}, "values": {"electron_phonon_coupling_lambda": 0.56, "lambda_by_the_element_that_moves": {"W": 0.47, "N": 0.08}, "three_lowest_branches_share_of_lambda_percent": 31, "most_strongly_coupled_share_of_the_zone_that_gives_half_of_lambda_percent": 43, "superconducting_temperature_K": 2.4, "superconducting_temperature_at_other_mu_star_K": {"0.10": 3.7, "0.16": 1.5}, "superconducting_temperature_anisotropic_K": 3.1, "superconducting_temperature_by_mcmillans_formula_K": 2.8, "superconducting_temperature_by_allen_and_dynes_formula_K": 2.8, "superconducting_gap_meV": 0.37, "gap_spread_percent": 76, "london_penetration_depth_nm": 45, "coherence_length_nm": 260, "sommerfeld_coefficient_with_phonon_enhancement_mJ_per_K2_per_mol_of_formula_units": 1.9, "states_of_both_spins_at_fermi_level_per_eV_per_atom": 0.26, "plasma_energy_eV": 5.5, "root_mean_square_fermi_speed_1e6_m_per_s": 0.72, "coupling_weighted_logarithmic_mean_phonon_energy_meV": 20, "coupling_weighted_root_mean_square_phonon_energy_meV": 31, "lambda_times_mean_square_phonon_energy_meV2": 530, "phonon_energy_below_which_half_of_lambda_lies_meV": 18, "highest_phonon_energy_meV": 100}, "ground_state": {"method": "r²SCAN", "program": "dft", "energy_above_hull_meV_per_atom": 0, "magnetic_order": "none"}, "notes_on_the_results": {"notes": ["The anisotropic transition temperature is from equations that let the gap vary over the Fermi surface, and follow the density of states away from the Fermi level. At a quarter of that temperature, the middle 90% of the states at the Fermi level have gaps of 0.21 to 0.53 meV, a spread of 76% of their mean. Those gaps fall into two groups, with about 30% of the states near 0.24 and the rest near 0.52 meV.", "The isotropic gap and coherence length may be far off in a crystal with two groups of gaps.", "With an eighth of the points on the mesh for the Fermi surface, λ comes out within 1%, and the transition within 0.1 K. The full mesh's density of states is within 3% of the converged one. The phonons' own mesh wasn't refined. The phonons were calculated directly at none of the wavevectors that would double the primitive cell, so an instability there could be missed."]}, "run_times": {"this_property": ["r²SCAN single point, 2 runs (6 atoms): 3 s (1,372 k-points) and 4 s (128 k-points) on 4 vCPUs.", "r²SCAN relaxation (6 atoms, 9×9×9 k-mesh, 4 steps): 4 s on 4 vCPUs (Intel Xeon 6975P-C).", "r²SCAN DFPT electron–phonon coupling with its ground state, Boltzmann resistivity and Eliashberg equations (6 atoms, 9×9×9 k-mesh, 3×3×3 q-mesh, 24×24×24 fine k- and q-mesh): 3.6 min on 16 vCPUs (AMD EPYC).", "Together these used 59 vCPU-minutes."]}}